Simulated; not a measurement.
{"formula": "Pd2PtZn", "space_group": "P4/mmm", "property": "plasma frequency and Fermi velocity", "method": {"name": "r²SCAN", "program": "The DFT code and BoltzTraP2 26.3.1", "known_error": "In our tests on 28 metals, its plasma frequencies missed the measured ones by 13% in the median and were mostly too high, most of all in the magnets Fe and FeSn, at 1.7 and 2.6 times the measured."}, "notes": ["BoltzTraP2 interpolated the bands from 780 irreducible k-points. The sums over the Fermi surface are at 300 K, without spin–orbit coupling. The plasma frequency is Drude's, unscreened. All electrons are taken to have one mean free path λ, which isn't calculated. Correlations that make electrons heavier are left out."], "structure": {"cell": {"a": 2.812, "c": 7.315}, "sites": [["Pd", "2g", 0, 0, 0.2717], ["Pt", "1c", 0.5, 0.5, 0], ["Zn", "1d", 0.5, 0.5, 0.5]], "relaxed_in": "r²SCAN", "starting_structure": "a calculated one from the Alexandria database"}, "values": {"plasma_frequency_eV": 6.25, "rms_fermi_velocity_1e5_m_per_s": 6.9, "resistivity_times_mean_free_path_1e-16_ohm_m2": 9.41, "lowest_plasma_frequency_eV": 5.04, "highest_plasma_frequency_eV": 6.77, "resistivity_times_mean_free_path_along_best_axis_1e-16_ohm_m2": 8.13, "resistivity_times_mean_free_path_along_worst_axis_1e-16_ohm_m2": 13.7}, "ground_state": {"method": "r²SCAN", "program": "dft", "energy_above_hull_meV_per_atom": 35, "magnetic_order": "none"}, "notes_on_the_results": {"notes": ["The plasma frequency is 6.77 eV in the ab plane and 5.04 along c, with a root mean square of 6.25. On their own k-mesh, these sums have 0.45 states per eV and atom at the Fermi level.", "The resistivity times λ is 8.13 × 10⁻¹⁶ Ω m² in the ab plane and 13.7 along c, with a harmonic mean of 9.41."]}, "run_times": {"this_property": ["r²SCAN single point with band energies, 5 runs (4 atoms, 768 k-points): from 10 s (bands at 140 k-points) to 17 s (bands at 315 k-points) on 4 vCPUs, summing to 64 s.", "BoltzTraP2, band interpolation and Boltzmann transport, 3 runs (4 atoms, 7 bands): from 14 s (315 irreducible k-points) to 16 s (780 irreducible k-points) on 4 vCPUs (Intel Xeon), summing to 45 s.", "Together these used 7.3 vCPU-minutes."]}}